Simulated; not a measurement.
{"formula": "NpTe3", "space_group": "Cmcm", "property": "plasma frequency and Fermi velocity", "method": {"name": "r²SCAN+rVV10", "program": "The DFT code and BoltzTraP2 26.3.1", "known_error": "In our tests on 28 metals, its plasma frequencies missed the measured ones by 13% in the median and were mostly too high, most of all in the magnets Fe and FeSn, at 1.7 and 2.6 times the measured."}, "notes": ["BoltzTraP2 interpolated the bands from 1783 irreducible k-points. The sums over the Fermi surface are at 300 K, without spin–orbit coupling. The plasma frequency is Drude's, unscreened. All electrons are taken to have one mean free path λ, which isn't calculated. Correlations that make electrons heavier are left out.", "In reality an actinide's 5f bands are much changed by spin–orbit coupling and by correlation, which are left out, so these figures are only a rough guide wherever those bands reach the Fermi level.", "These are the figures of the magnetic order that is given, and can change much with that order.", "The remaining notes are on the crystal's structure and ground state.", "A partly filled 5f shell has several states in r²SCAN, and a calculation can end in one that is up to 0.1 eV per atom above the lowest, with another gap and another ranking of the magnetic orders. In our tests, r²SCAN's volumes for metals with moments on uranium, plutonium or americium ran from 6% too small to 15% too large.", "The ground state's moments on neptunium are the spins alone, without the orbital moments that spin–orbit coupling brings. The real moments on neptunium, and their order, may be quite different, and in many such metals they vanish.", "DFT can miss strong correlation in the 5f bands of neptunium, so the real states at the Fermi level may be quite different.", "r²SCAN+rVV10 can give a metal moments that are too large, or that the real one lacks, and can choose the wrong order."], "caution": "The crystal's structure or ground state is in some doubt; see the notes after the results.", "structure": {"cell": {"a": 4.352, "b": 25.942, "c": 4.372}, "sites": [["Np", "4c", 0, 0.1695, 0.25], ["Te", "4c", 0, 0.2956, 0.25], ["Te", "4c", 0, 0.5718, 0.25], ["Te", "4c", 0, 0.9271, 0.25]], "relaxed_in": "r²SCAN+rVV10", "starting_structure": "a calculated one from the Materials Project"}, "values": {"plasma_frequency_eV": 5.12, "rms_fermi_velocity_1e5_m_per_s": 10.9, "resistivity_times_mean_free_path_1e-16_ohm_m2": 21.3, "lowest_plasma_frequency_eV": 0.53, "highest_plasma_frequency_eV": 6.43, "resistivity_times_mean_free_path_along_best_axis_1e-16_ohm_m2": 13.8, "resistivity_times_mean_free_path_along_worst_axis_1e-16_ohm_m2": null}, "ground_state": {"method": "r²SCAN+rVV10", "program": "dft", "energy_above_hull_meV_per_atom": 0, "magnetic_order": "antiferromagnetic", "kind_of_order_is_decided_in_this_method": false}, "notes_on_the_results": {"notes": ["The plasma frequency is 6.43 eV along c, 6.08 along a and 0.53 along b, with a root mean square of 5.12. On their own k-mesh, these sums have 0.26 states per eV and atom at the Fermi level.", "The resistivity times λ is 13.8 × 10⁻¹⁶ Ω m² along c, 14.7 along a and 1600 along b, with a harmonic mean of 21.3. A product of over 999 isn't given as a value, since it is only rough, and the k-mesh's noise can make it far too low.", "The remaining notes are on the crystal's structure and ground state.", "Spin–orbit coupling takes the ground state's density of states at the Fermi level from 0.28 to 0.36 per eV per atom.", "Its orders lie further apart than couplings of spins could put them, mostly by their fillings of the 5f orbitals, so the order is in doubt."]}, "run_times": {"this_property": ["r²SCAN+rVV10 single point with band energies, with its SCF unconverged, 22 runs (16 atoms, 192 k-points, spin-polarised): from 6.1 min (bands at 226 k-points) to 19 min (bands at 320 k-points) on 16 vCPUs (AMD EPYC), summing to 4.4 h.", "r²SCAN+rVV10 single point with band energies, 11 runs (16 atoms, 192 k-points, spin-polarised): from 15 min (bands at 313 k-points) to 21 min (bands at 446 k-points) on 32 vCPUs (AMD EPYC), summing to 3.3 h.", "BoltzTraP2, band interpolation and Boltzmann transport, 4 runs (16 atoms, 22 bands): from 19 s (226 irreducible k-points) to 44 s (1,783 irreducible k-points) on 4 vCPUs (AMD EPYC), summing to 1.8 min.", "Together these used 175 vCPU-hours."]}}